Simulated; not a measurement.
{"formula": "Sr3HfTi2O9", "space_group": "P-3m1", "property": "electronic permittivity and Born charges", "method": {"name": "HSE06 perturbation theory, with the ions held, on the structure from r²SCAN", "program": "dft", "known_error": "In our tests of HSE06 on 19 crystals without moments, the electronic permittivity was typically 2% from the measured one, and at worst 35% too low."}, "notes": ["The indices and the reflectance, at normal incidence, hold well below the gap and above the vibrations, and the polarisability is by Clausius and Mossotti's relation. A single permittivity is a mean over directions, and the single index and the reflectance follow from the mean electronic permittivity. The principal indices are listed lowest first, and the birefringence is their spread.", "Tensors have x along a and y in the plane of a and b, and a Born tensor is that of the atom at its site's listed position, with a row for each direction of the field. An element's sites are numbered in the structure's order.", "The structure's stability wasn't tested in HSE06.", "The values leave out spin–orbit coupling.", "The remaining notes are on the crystal's structure and ground state.", "The gap in r²SCAN is typically 20 to 30% too narrow, by our tests."], "structure": {"cell": {"a": 5.619, "c": 6.899}, "sites": [["Sr", "1a", 0, 0, 0], ["Sr", "2d", "1/3", "2/3", 0.3245], ["Hf", "1b", 0, 0, 0.5], ["Ti", "2d", "1/3", "2/3", 0.8375], ["O", "3e", 0.5, 0, 0], ["O", "6i", 0.171, 0.829, 0.674]], "relaxed_in": "r²SCAN", "starting_structure": "a calculated one from the Alexandria database"}, "values": {"electronic_permittivity": 4.6, "refractive_index": 2.14, "principal_refractive_indices": [2.142, 2.146, 2.146], "birefringence": 0.003, "reflectance_below_the_gap": 0.132, "electronic_polarisability_Å3_per_formula_unit": 24.6, "electronic_permittivity_tensor": [[4.6, 0, 0], [0, 4.6, 0], [0, 0, 4.59]], "born_charges_e": [{"site": "Sr1", "mean": 2.52, "tensor": [[2.6, 0, 0], [0, 2.6, 0], [0, 0, 2.34]]}, {"site": "Sr2", "mean": 2.55, "tensor": [[2.51, 0, 0], [0, 2.51, 0], [0, 0, 2.62]]}, {"site": "Hf", "mean": 6.22, "tensor": [[6.07, 0, 0], [0, 6.07, 0], [0, 0, 6.52]]}, {"site": "Ti", "mean": 6.49, "tensor": [[6.57, 0, 0], [0, 6.57, 0], [0, 0, 6.33]]}, {"site": "O1", "mean": -3.02, "tensor": [[-1.87, 0, 0], [0, -4.3, -1.6], [0, -1.53, -2.89]]}, {"site": "O2", "mean": -2.96, "tensor": [[-3.43, 0.87, -1.29], [0.87, -2.42, 0.75], [-1.32, 0.76, -3.02]]}]}, "ground_state": {"method": "r²SCAN", "program": "dft", "energy_above_hull_meV_per_atom": 18, "magnetic_order": "none"}, "run_times": {"this_property": ["HSE06 single point (15 atoms, 36 k-points): 14 s on 16 vCPUs (Intel Xeon).", "HSE06 DFPT permittivity and Born charges with their ground state (15 atoms, 36 k-points, further k-points of its own for the field's response): 36 s on 16 vCPUs (AMD EPYC).", "Together these used 13 vCPU-minutes."]}}